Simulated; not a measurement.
{"formula": "KUSbO6", "space_group": "Ima2", "property": "Mössbauer parameters", "of": {"nucleus": "121Sb"}, "method": {"name": "r²SCAN", "program": "dft", "known_error": "In our tests its isomer shifts missed 16 measured ones by 0.5 mm/s on average, and its quadrupole couplings missed 83 measured ones of various elements, three of them Sb's, by 10% in the median."}, "notes": ["The parameters are for atoms at rest. Velocities are for the γ ray of 37.13 keV. The coupling is eQVzz, for the ground level's tabulated quadrupole moment Q of −543 mb (Stone, IAEA, INDC(NDS)-0833, 2021).", "The isomer shift is against InSb, from the density at the nucleus by a straight line that is fitted to the measured shifts of 16 sites. In our tests that line put InSb itself at +0.47 mm/s, and not at zero. How well it ranks similar crystals hasn't been tested.", "Spin–orbit coupling is left out, which can move the gradients at and beside U and Sb. In our tests it moved some heavy elements' by next to nothing, and Bi's in Bi₂Se₃ by over half.", "The remaining notes are on the crystal's structure and ground state.", "Where empty 5f levels set the gap, that in r²SCAN can be far narrower than a hybrid functional's, and we haven't tested it against measurement.", "With spin–orbit coupling a gap in r²SCAN is usually too narrow, so it needn't be nearer the real one than the gap without."], "values": {"sites": {"Sb": {"isomer_shift_mm_per_s": 8.29, "quadrupole_coupling_mm_per_s": 1.16, "Vzz_1e21_V_per_m2": -2.65, "asymmetry": 0.46, "Vzz_axis": "towards a neighbouring O"}}}, "structure": {"cell": {"a": 7.385, "b": 10.704, "c": 7.938}, "sites": [["K", "4b", 0.25, 0.1929, 0], ["U", "4b", 0.25, 0.7482, 0.1077], ["Sb", "4a", 0, 0, 0.3553], ["O", "4b", 0.25, 0.0661, 0.3489], ["O", "4b", 0.25, 0.6855, 0.358], ["O", "8c", 0.051, 0.6262, 0.0317], ["O", "8c", 0.0541, 0.6245, 0.676]], "relaxed_in": "r²SCAN", "starting_structure": "a guess, made by putting other elements into another crystal's structure, and relaxing or resizing it with learned potentials"}, "ground_state": {"method": "r²SCAN", "program": "dft", "energy_above_hull_meV_per_atom": 12, "magnetic_order": "none"}, "notes_on_the_results": {"notes": ["By Löwdin's projections, Sb's valence shell holds 0.97 s and 1.74 p electrons, of which the p orbital along the axis of Vzz holds 0.58 electrons, and the two across it 0.58 each on average. These counts move charge from anions to cations, so they compare only between sites with like neighbours, and to about 0.03 electron. In our tests an imbalance of under 0.2 electron followed the gradient poorly. In a few test crystals an s electron was worth about −19 mm/s of shift, and a p electron +1."]}, "run_times": {"this_property": ["r²SCAN single point with electric field gradients (18 atoms, 5×5×5 k-mesh): 64 s on 4 vCPUs (Intel Xeon).", "r²SCAN single point (18 atoms, 5×5×5 k-mesh): 83 s on 4 vCPUs (Intel Xeon).", "Together these used 9.8 vCPU-minutes."]}}